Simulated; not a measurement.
{"formula": "Sc3Ni2Ir", "space_group": "P-3m1", "property": "magnetic ground state among collinear orders", "method": {"name": "r²SCAN", "program": "dft", "known_error": "On metals of V to Ni other than oxides and halides in our tests, it told rightly whether a magnet has a net moment or is an antiferromagnet in 82 of 96, made strong magnets' net moments 14% too large on average, and gave moments to 13 of 22 that have no magnetic order. Its competing phases and elements may have used any of our builds. Put on one zero, their energies agreed within 0.13 meV per atom in nine of ten, but about one magnetic run in fifty ended in another state."}, "notes": ["The moments are spins alone, and a site's is that within a sphere whose radius is about 0.4 of its atom's shortest bond.", "A label such as Ni1 counts that element's sites, in the structure's order.", "The values with spin–orbit coupling rest on a further run, with no atom moved and the spins started along c. All the others leave it out.", "Moments that are too large can reverse the polarisation's sign, as they do in iron.", "In our tests r²SCAN made most magnetic metals' net moments too large, a few by over half. A weak moment can be several times too large, and even a large one may not be real."], "caution": "Some of these results are doubtful; see the notes after them.", "values": {"magnetic_order": "ferrimagnetic", "kind_of_order_is_decided_in_this_method": true, "net_moment_μB_per_formula_unit": 0.14, "magnetisation_T": 0.017, "site_moments_μB": {"Ni1": 0.37, "Ni2": -0.27, "Ni3": 0.08}, "spin_polarisation_at_fermi_level_percent": -7, "with_spin_orbit": {"sizes_of_spin_moments_μB": {"Ni": {"from": 0.08, "to": 0.39}}, "net_spin_moment_μB_per_formula_unit": 0.16}, "without_it_on_the_same_k_points": {"sizes_of_spin_moments_μB": {"Ni": {"from": 0.07, "to": 0.38}}, "net_spin_moment_μB_per_formula_unit": 0.16}, "list_of_orders": [{"order": "the ground state's order (spins opposed in all of the Ni1–Ni2 pairs at 5.51 Å)", "energy_meV_per_magnetic_atom": 0}, {"order": "another order (0.2 μB on only half of the Ni)", "energy_meV_per_magnetic_atom": 5.6}, {"order": "no moments", "energy_meV_per_magnetic_atom": 8.0}]}, "structure": {"cell": {"a": 4.488, "c": 11.012}, "sites": [["Sc", "2c", 0, 0, 0.2472], ["Sc", "2d", "1/3", "2/3", 0.0815], ["Sc", "2d", "1/3", "2/3", 0.5838], ["Ni", "1a", 0, 0, 0], ["Ni", "1b", 0, 0, 0.5], ["Ni", "2d", "1/3", "2/3", 0.8328], ["Ir", "2d", "1/3", "2/3", 0.3325]], "relaxed_in": "r²SCAN", "starting_structure": "a calculated one from the Alexandria database"}, "ground_state": {"method": "r²SCAN", "program": "dft", "energy_above_hull_meV_per_atom": 3}, "notes_on_the_results": {"notes": ["By their coarse meshes of k-points, the list's energies can be several meV off.", "The polarisation is averaged over about 0.1 eV, and is negative since it favours the minority spin.", "Spins are parallel out to 4.49 Å, and opposed in all of the Ni1–Ni2 pairs at 5.51 Å and in all at 7.10 Å. DFT often gives a metal weak moments that the real one lacks, so this one's may not be real.", "This is the lowest state found from eight collinear starts. The list's distances and energies, per magnetic atom, are from rougher runs with fewer k-points, on the structure relaxed from parallel spins. Some spins of a parallel start turned over by themselves, so there is no relaxed parallel state to compare with. The atoms that count as magnetic here are half of the Ni."]}}